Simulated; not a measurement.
{"formula": "YTi2Ga4", "space_group": "I4/mmm", "property": "altermagnetism and spin splitting", "method": {"name": "r²SCAN", "program": "dft", "known_error": "Its classing of a given order agreed with a second analysis for all 137 antiferromagnets in our tests, so it is as sure as the calculated order and structure."}, "notes": ["The remaining notes are on the crystal's structure and ground state.", "r²SCAN can give a metal moments that are too large, or that the real one lacks, and can choose the wrong order."], "values": {"is_altermagnet": false, "largest_spin_moment_within_a_sphere_μB": 0.76}, "structure": {"cell": {"a": 6.688, "c": 5.53}, "sites": [["Y", "2a", 0, 0, 0], ["Ti", "4d", 0, 0.5, 0.25], ["Ga", "8h", 0.3055, 0.3055, 0]], "relaxed_in": "r²SCAN", "starting_structure": "a measured one from the Crystallography Open Database"}, "ground_state": {"method": "r²SCAN", "program": "dft", "energy_above_hull_meV_per_atom": 24, "magnetic_order": "antiferromagnetic"}, "notes_on_the_results": {"notes": ["In the calculated order, spins are parallel out to 2.76 Å, and opposed in all of the Ti–Ti pairs at 4.73 Å and in all at 5.48 Å. The real crystal's pattern can be another.", "It isn't an altermagnet, since a translation takes one spin's atoms to the other's, which makes the two spins' bands the same at every k-point. None of the orders that were searched is one."]}}